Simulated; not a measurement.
{"formula": "Sr3NbO6", "space_group": "P2_1/c", "property": "electric field gradients and quadrupole couplings", "method": {"name": "r²SCAN", "program": "dft", "known_error": "In our tests on 74 crystals, none a known magnet or with a U, 83 quadrupole couplings lay typically 10% from the measured ones, but small ones can be far off, and in four salts with nearly degenerate d orbitals Fe's Mössbauer splittings were mostly 1.6 to 3 times too large."}, "notes": ["The gradients are for atoms at rest. Vzz is the tensor's principal value of largest size. A coupling is the size of eQVzz/h, for the isotope's tabulated quadrupole moment Q (Stone, IAEA, INDC(NDS)-0833, 2021). A site's number counts its element's sites in the structure's order.", "The gradients are those of the magnetic state, whose order, uneven filling of the orbitals or slight distortion can give a site a gradient or an asymmetry that the structure's symmetry forbids. Where it makes a site's atoms differ, the largest is given. An NQR line leaves out the hyperfine field of that order, which would split it.", "The remaining notes are on the crystal's structure and ground state.", "Without a U, r²SCAN can turn an insulating oxide or halide with moments into a metal.", "r²SCAN can give a metal moments that are too large, or that the real one lacks, and can choose the wrong order."], "caution": "Some of these results are doubtful; see the notes after them.", "structure": {"cell": {"a": 5.885, "b": 6.162, "c": 10.211, "beta": 124.61}, "sites": [["Sr", "2a", 0, 0, 0], ["Sr", "4e", 0.2222, 0.0544, 0.7414], ["Nb", "2d", 0.5, 0, 0.5], ["O", "4e", 0.1797, 0.1767, 0.4521], ["O", "4e", 0.258, 0.7353, 0.4289], ["O", "4e", 0.3923, 0.054, 0.2791]], "relaxed_in": "r²SCAN", "starting_structure": "a calculated one from the Alexandria database"}, "values": {"sites": {"Sr1": {"Vzz_1e21_V_per_m2": -5.78, "asymmetry": 0.41, "isotope": "87Sr", "quadrupole_coupling_size_MHz": 42.6, "highest_NQR_line_MHz": 7.0}, "Sr2": {"Vzz_1e21_V_per_m2": -4.89, "asymmetry": 0.81, "isotope": "87Sr", "quadrupole_coupling_size_MHz": 36.0, "highest_NQR_line_MHz": 5.67}, "Nb": {"Vzz_1e21_V_per_m2": -4.23, "asymmetry": 0.83, "Vzz_axis": "towards a neighbouring O", "isotope": "93Nb", "quadrupole_coupling_size_MHz": 32.8, "highest_NQR_line_MHz": 5.14}, "O1": {"Vzz_1e21_V_per_m2": -1.59, "asymmetry": 0.75, "isotope": "17O", "quadrupole_coupling_size_MHz": 0.987, "highest_NQR_line_MHz": 0.272}, "O2": {"Vzz_1e21_V_per_m2": 6.43, "asymmetry": 0.02, "isotope": "17O", "quadrupole_coupling_size_MHz": 3.98, "highest_NQR_line_MHz": 1.19}, "O3": {"Vzz_1e21_V_per_m2": 6.8, "asymmetry": 0.05, "isotope": "17O", "quadrupole_coupling_size_MHz": 4.21, "highest_NQR_line_MHz": 1.26}}}, "ground_state": {"method": "r²SCAN", "program": "dft", "energy_above_hull_meV_per_atom": 93, "magnetic_order": "ferromagnetic", "kind_of_order_is_decided_in_this_method": false}, "notes_on_the_results": {"notes": ["By Löwdin's projections, Nb's d orbitals hold 3.03 electrons, and dxy + dx²−y² − (dxz + dyz)/2 − dz² is −0.04, with z along the axis of Vzz. These counts move charge from anions to cations, so they compare only between sites with like neighbours, and to about 0.03 electron. A positive imbalance makes Vzz more positive, but uneven p orbitals, which aren't counted, often outweigh it.", "At Sr1, Sr2, O1, O2 and O3, a coarser mesh of k-points may change the gradient by up to a quarter, or by 0.04 × 10²¹ V/m² where it is small.", "Where the asymmetry is near 1, Vzz's sign and axis say little.", "The remaining notes are on the crystal's structure and ground state.", "The magnetic order is undecided, since the lowest states are too close to rank with confidence."]}, "run_times": {"this_property": ["r²SCAN single point with electric field gradients, 2 runs (20 atoms, spin-polarised): 47 s (294 k-points) and 83 s (640 k-points) on 16 vCPUs (AMD EPYC).", "r²SCAN single point (20 atoms, 294 k-points, spin-polarised): 63 s on 16 vCPUs (AMD EPYC).", "Together these used 51 vCPU-minutes."]}}